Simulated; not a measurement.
{"formula": "BaFe2(PO4)2", "space_group": "P1", "property": "surface energy and band edges", "of": {"face": "(1 0 1)", "terminations": ["O, with Fe at 0.32 Å beneath it as cut", "O, with Fe at 0.26 Å and O at 0.47 Å beneath it as cut"]}, "method": {"name": "r²SCAN+U (U = 2.5 eV on Fe) on a slab", "program": "dft"}, "notes": ["Those differ slightly, which adds to the error of any difference between the runs, and can by itself fail a check.", "The cut breaks 9.8 Ba–O (2.87 to 3.15 Å) and 9.8 Fe–O (2.09 to 2.20 Å) bonds per nm², for the two new faces together.", "The slab's two sides differ, so its energy and stress are their means, and any pair of numbers is in the order of the terminations.", "With a U, the d or f electrons at a face may have several states, and no other was sought.", "The slab is bare and stoichiometric. A learned potential (PET-OMat) chose its cut.", "The remaining notes are on the crystal's structure and ground state.", "In our tests on oxides, the gap in r²SCAN with a U missed measured ones by 0.5 eV on average, and was about as often too wide as too narrow.", "r²SCAN+U can choose the wrong magnetic order, or give one to a crystal that really has none.", "With a U, an order of the d orbitals can distort a crystal far more than it really does."], "caution": "Some of these results are doubtful; see the notes after them.", "structure": {"cell": {"a": 4.882, "b": 4.887, "c": 8.27, "alpha": 73.25, "beta": 73.7, "gamma": 60.16}, "sites": [["Ba", "1a", 0, 0, 0], ["Fe", "1a", 0.1728, 0.1665, 0.4898], ["Fe", "1a", 0.8265, 0.8405, 0.5106], ["P", "1a", 0.4232, 0.4301, 0.7279], ["P", "1a", 0.5822, 0.5792, 0.2728], ["O", "1a", 0.1552, 0.4438, 0.6528], ["O", "1a", 0.2579, 0.853, 0.3394], ["O", "1a", 0.3497, 0.3614, 0.9215], ["O", "1a", 0.4347, 0.7567, 0.6679], ["O", "1a", 0.5769, 0.2495, 0.3419], ["O", "1a", 0.6369, 0.6411, 0.0791], ["O", "1a", 0.7536, 0.1609, 0.665], ["O", "1a", 0.8579, 0.5733, 0.3352]], "relaxed_in": "r²SCAN+U (U = 2.5 eV on Fe)", "starting_structure": "a calculated one from the Materials Project", "slab": {"atoms": 130, "thickness_A": 19.8, "surface_cell": {"a": 9.64, "b": 9.69, "gamma": 119.3}}}, "values": {"mean_surface_energy_J_per_m2": null, "ionisation_energy_eV": null, "electron_affinity_eV": null}, "ground_state": {"method": "r²SCAN+U", "program": "dft", "energy_above_hull_meV_per_atom": 0, "magnetic_order": "antiferromagnetic"}, "notes_on_the_results": {"notes": ["As cut, the slab has an electric field inside, from a polar cut or from charge that passes between its sides, and it wasn't relaxed. Another termination of this face needn't have one. Such a field tilts a slab's levels, and makes its energy depend on its thickness. So its figures are unreliable, and none is given as a value.", "The remaining notes are on the crystal's structure and ground state.", "The crystal's relaxation began in space group R-3 with 13 atoms in the primitive cell, and didn't keep that symmetry."], "on_the_method": {"known_error": "None applies, since it gives no value."}}, "run_times": {"this_property": ["The learned potential PET-OMat, first guess at the structure, which DFT may not use (26 atoms): 15 s on 4 vCPUs (AMD EPYC).", "The learned potential PET-OMat, screening and relaxations of candidate slabs, 6 runs: from 66 s (at most 96 atoms, 1 face) to 8.2 min (at most 200 atoms, 7 faces) on 16 vCPUs (AMD EPYC), summing to 22 min.", "r²SCAN+U single point, 16 runs (spin-polarised): from 24 s (26 atoms, 54 k-points) to 17 min (130 atoms, 9 k-points, cell with vacuum) on 16 vCPUs (AMD EPYC), summing to 56 min.", "r²SCAN+U single point (78 atoms, 84 k-points, spin-polarised, cell with vacuum): 19 min on 32 vCPUs (AMD EPYC).", "r²SCAN+U relaxation in a fixed cell, 5 runs (spin-polarised): from 88 s (26 atoms, 60 k-points, 6 steps) to 3.8 min (78 atoms, 8 k-points, cell with vacuum, 6 steps) on 16 vCPUs (AMD EPYC), summing to 14 min.", "r²SCAN+U single point with band energies, 4 runs (spin-polarised): from 14 s (26 atoms, 30 k-points, bands at 1 k-point) to 5.4 min (78 atoms, 15 k-points, bands at 29 k-points, cell with vacuum) on 16 vCPUs (AMD EPYC), summing to 11 min.", "HSE06 single point (26 atoms, 16 k-points, spin-polarised): 78 s on 16 vCPUs (AMD EPYC).", "HSE06 single point, 2 runs (52 atoms, 6 k-points, spin-polarised, cell with vacuum): 77 to 82 min each on 16 vCPUs (AMD EPYC).", "r²SCAN+U single point, with its SCF unconverged (78 atoms, 15 k-points, spin-polarised, cell with vacuum): 27 min on 16 vCPUs (AMD EPYC).", "r²SCAN+U single point, with its SCF unconverged (130 atoms, 9 k-points, spin-polarised, cell with vacuum): 34 min on 32 vCPUs (AMD EPYC).", "r²SCAN+U single point, 2 runs (spin-polarised, cell with vacuum): 16 min (78 atoms, 15 k-points) and 67 min (130 atoms, 9 k-points) on 32 vCPUs.", "Together these used 150 vCPU-hours.", "These runs were for 6 cuts of its faces together."]}}